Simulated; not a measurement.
{"formula": "MnSnO3", "space_group": "R3c", "property": "quasiparticle band gap", "method": {"name": "G₀W₀ from r²SCAN, without phonons or spin–orbit coupling, but for the values that name the coupling", "program": "VASP 6.6.1", "known_error": "In our tests on 16 magnetic insulators of 3d metals, G₀W₀ from r²SCAN missed the measured gap, mostly an optical one, by 0.35 eV on average and by 1.1 at worst, and was usually too narrow."}, "notes": ["The d orbitals of Mn are filled as in the ground state, but neither r²SCAN nor G₀W₀ has a U.", "VASP gives the quasiparticle levels, in the ground state's magnetic order, and our own scripts extrapolate them in k-points and basis and interpolate them between k-points.", "Coordinates of k are in the reciprocal axes of the conventional cell.", "The remaining notes are on the crystal's structure and ground state.", "r²SCAN+U can choose the wrong magnetic order, or give one to a crystal that really has none."], "caution": "The crystal's structure or ground state is in some doubt; see the notes after the results.", "values": {"band_gap_eV": 2.0, "gap_type": "indirect", "valence_top_at": "near k = (0, 0, 0.64)", "conduction_bottom_at": "Γ", "least_direct_gap_eV": 2.11, "least_direct_gap_at": "Γ", "numerical_error_eV": 0.08, "band_gap_with_spin_orbit_eV": 1.99, "band_gap_in_r²SCAN_eV": 0.64, "quasiparticle_weight_at_valence_top": 0.72, "quasiparticle_weight_at_conduction_bottom": 0.81}, "structure": {"cell": {"a": 5.393, "c": 14.071}, "sites": [["Mn", "6a", 0, 0, 0], ["Sn", "6a", 0, 0, 0.2186], ["O", "18b", 0.0497, 0.3544, 0.2885]], "relaxed_in": "r²SCAN+U (U = 1.7 eV on Mn)", "starting_structure": "a calculated one from the Materials Cloud three-dimensional crystals database, as copied in the data set Massive Atomic Diversity"}, "ground_state": {"method": "r²SCAN+U", "program": "our DFT code", "energy_above_hull_meV_per_atom": 14, "band_gap_eV": 1.19, "band_gap_with_spin_orbit_eV": 1.19, "magnetic_order": "antiferromagnetic"}, "notes_on_the_results": {"notes": ["At their nearest, the two edges' k-points lie 0.28 Å⁻¹ apart.", "By their charge within the atoms' spheres, at the nearest k-points that were calculated, the states at the top are 62% Mn d and 27% O p, and those at the bottom 24% Sn s, 21% O s and 13% O p. At the k-points that were calculated, the lowest empty level with 35% or more of its charge in d orbitals lies 4.04 eV above the bottom. It has 60% in them, with most on Mn. In r²SCAN that margin is 3.06 eV. In these runs r²SCAN's own gap is 0.64 eV. The electrons' permittivity ε∞, in the RPA on r²SCAN's orbitals, is 5.8 on the finest mesh, and 7.2 on the one before. The quasiparticles' weights Z are 0.72 at the top and 0.81 at the bottom.", "Convergence: meshes of 8 and 16 k-points, with the screening and the empty bands cut off at 100 eV, put the two edge states 1.89 eV apart. Extrapolating the mesh changes that by +0.03 eV, and extrapolating the basis by +0.07 eV. These steps are numerical, and only their sum is G₀W₀'s gap. The basis's effect was found on a coarse mesh, with cutoffs of up to 400 eV, and carried to these states by a fit on their orbitals. The gap's numerical error is about ±0.08 eV, mostly from the k-mesh.", "With spin–orbit coupling and the spins along c, the gap is 1.99 eV and the lowest empty d level lies 4.01 eV above the bottom. The shifts are those of like states in self-consistent r²SCAN+U, at the edges' k-points and others near them in energy. That run has a U of 4 eV, starts from the collinear filling of the d orbitals, and tries no other.", "The remaining notes are on the crystal's structure and ground state.", "Another structure of this formula, a measured one (COD 1004021) in space group R-3, lies 12 meV per atom below the crystal."]}, "run_times": {"this_property": ["VASP, G₀W₀@r²SCAN quasiparticle energies with ground states in r²SCAN+U and r²SCAN, 4 runs (10 atoms, spin-polarised): from 2.0 min (4 k-points, 320 bands, 100 eV screening cutoff) to 13 min (4 k-points, 1,184 bands, 260 eV screening cutoff) on 16 vCPUs, summing to 24 min.", "VASP, G₀W₀@r²SCAN quasiparticle energies with ground states in r²SCAN+U and r²SCAN (10 atoms, 4 k-points, 2,208 bands, 400 eV screening cutoff, spin-polarised): 29 min on 32 vCPUs (Intel Xeon).", "VASP, r²SCAN+U band energies with and without spin–orbit coupling, including ground states in r²SCAN+U and r²SCAN (10 atoms, 4 k-points, spin-polarised): 6.4 min on 16 vCPUs (AMD EPYC).", "Together these used 24 vCPU-hours."]}}